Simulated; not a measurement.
{"formula": "La2Pd3Al4Sn", "space_group": "P-4m2", "property": "plasma frequency and Fermi velocity", "method": {"name": "r²SCAN", "program": "The DFT code and BoltzTraP2 26.3.1", "known_error": "In our tests on 28 metals, its plasma frequencies missed the measured ones by 13% in the median and were mostly too high, most of all in the magnets Fe and FeSn, at 1.7 and 2.6 times the measured."}, "notes": ["BoltzTraP2 interpolated the bands from 654 irreducible k-points. The sums over the Fermi surface are at 300 K, without spin–orbit coupling. The plasma frequency is Drude's, unscreened. All electrons are taken to have one mean free path λ, which isn't calculated. Correlations that make electrons heavier are left out."], "values": {"plasma_frequency_eV": 3.83, "rms_fermi_velocity_1e5_m_per_s": 4.41, "resistivity_times_mean_free_path_1e-16_ohm_m2": 16.1, "lowest_plasma_frequency_eV": 2.25, "highest_plasma_frequency_eV": 4.42, "resistivity_times_mean_free_path_along_best_axis_1e-16_ohm_m2": 12.4, "resistivity_times_mean_free_path_along_worst_axis_1e-16_ohm_m2": 40.2}, "structure": {"cell": {"a": 4.39, "c": 10.694}, "sites": [["La", "2g", 0, 0.5, 0.2582], ["Pd", "1a", 0, 0, 0], ["Pd", "2g", 0, 0.5, 0.621], ["Al", "1c", 0.5, 0.5, 0.5], ["Al", "1d", 0, 0, 0.5], ["Al", "2g", 0, 0.5, 0.8513], ["Sn", "1b", 0.5, 0.5, 0]], "relaxed_in": "r²SCAN", "starting_structure": "a calculated one from the Alexandria database"}, "ground_state": {"method": "r²SCAN", "program": "dft", "energy_above_hull_meV_per_atom": 87, "magnetic_order": "none"}, "notes_on_the_results": {"notes": ["The plasma frequency is 4.42 eV in the ab plane and 2.25 along c, with a root mean square of 3.83. On their own k-mesh, these sums have 0.60 states per eV and atom at the Fermi level.", "The resistivity times λ is 12.4 × 10⁻¹⁶ Ω m² in the ab plane and 40.2 along c, with a harmonic mean of 16.1."]}, "run_times": {"this_property": ["r²SCAN single point with band energies (10 atoms, 256 k-points, bands at 50 k-points): 23 s on 4 vCPUs (AMD EPYC).", "r²SCAN single point with band energies, 6 runs (10 atoms, 256 k-points): from 13 s (bands at 105 k-points) to 66 s (bands at 654 k-points) on 16 vCPUs, summing to 2.7 min.", "BoltzTraP2, band interpolation and Boltzmann transport, 4 runs (10 atoms, 7 bands): from 4 s (50 irreducible k-points) to 6 s (654 irreducible k-points) on 4 vCPUs (Intel Xeon), summing to 18 s.", "Together these used 45 vCPU-minutes."]}}